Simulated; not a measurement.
{"formula": "Ba2FeRuO6", "space_group": "Fm-3m", "property": "dielectric response", "method": {"name": "r²SCAN+U (U = 2.5 eV on Fe) finite displacements for the vibrations and the Born charges, by forces and Berry phases, and HSE06 perturbation theory for the electronic permittivity, at 0 K, in its magnetic order and averaged over that order's domains", "program": "dft", "known_error": "In our tests of this method on magnetic insulators in which HSE06 gave a value, most of them with a U, the electronic permittivity was typically 5% from the measured one (12 crystals, whose mean errors reached 10%), and the static one typically 7% (15, many measured at room temperature, whose mean errors reached 21%), but no tested crystal had a moment on a 4d or 5d metal."}, "notes": ["Perturbation theory here doesn't take r²SCAN with spin, so the electronic permittivity is HSE06's, on the same structure.", "The indices and the reflectance, at normal incidence, hold well below the gap and above the vibrations, and the polarisability is by Clausius and Mossotti's relation.", "Tensors have x along a and y in the plane of a and b, and a Born tensor is that of the atom at its site's listed position, with a row for each direction of the field.", "The listed frequencies are harmonic, at Γ and transverse, with each degenerate set given once. Stability away from Γ wasn't calculated.", "The remaining notes are on the crystal's structure and ground state.", "r²SCAN+U can choose the wrong magnetic order, or give one to a crystal that really has none."], "caution": "Some of these results are doubtful; see the notes after them.", "values": {"static_permittivity": 50.3, "electronic_permittivity": 6.63, "ionic_permittivity": 43.7, "refractive_index": 2.57, "principal_refractive_indices": [2.574, 2.574, 2.574], "birefringence": 0.0, "reflectance_below_the_gap": 0.194, "electronic_polarisability_Å3_per_formula_unit": 20.1, "static_permittivity_tensor": [[50.3, 0, 0], [0, 50.3, 0], [0, 0, 50.3]], "electronic_permittivity_tensor": [[6.63, 0, 0], [0, 6.63, 0], [0, 0, 6.63]], "born_charges_e": [{"site": "Ba", "mean": 2.75}, {"site": "Fe", "mean": 6.21}, {"site": "Ru", "mean": 6.68}, {"site": "O", "mean": -3.07, "tensor": [[-5.39, 0, 0], [0, -1.9, 0], [0, 0, -1.9]]}], "infrared_active_frequencies_cm-1": [154, 185, 345, 495], "permittivity_that_each_adds": [0.29, 38.6, 2.4, 2.38], "other_optical_frequencies_cm-1": [130, 166, 292, 388, 452, 711], "highest_polar_longitudinal_frequency_cm-1": 680}, "structure": {"cell": {"a": 8.026}, "sites": [["Ba", "8c", 0.25, 0.25, 0.25], ["Fe", "4a", 0, 0, 0], ["Ru", "4b", 0.5, 0.5, 0.5], ["O", "24e", 0.2544, 0, 0]], "relaxed_in": "r²SCAN+U (U = 2.5 eV on Fe)", "starting_structure": "a calculated one from the Alexandria database"}, "ground_state": {"method": "r²SCAN+U", "program": "dft", "energy_above_hull_meV_per_atom": 0, "magnetic_order": "antiferromagnetic"}, "notes_on_the_results": {"notes": ["Of the 43.7 that the ions add to the mean permittivity, 38.6 comes from the vibration at 185 cm⁻¹ (kinetic energy 55% Fe and 43% O). The lowest vibration that adds 0.1 or more is at 154 cm⁻¹ (47% Ba, 23% Ru, 20% Fe and 10% O), and adds 0.29. The polar vibrations' mean frequency, weighted by what each adds and taken over inverse squares, is 193 cm⁻¹.", "The lowest optical vibration's kinetic energy is 100% Ba, and the highest one's 100% O.", "Where the gap without exact exchange is narrow or closed, as it is here, HSE06's electronic permittivity can be far off.", "The structure's symmetry forbids piezoelectricity.", "For comparison, the crystal was relaxed again and calculated wholly in PBEsol, with a U of 3.5 eV on Fe and 3.5 eV on Ru. Its volume there is 1.8% smaller. Its gap on the k-mesh is then 1.07 eV. That gives a mean electronic permittivity of 9.08 and a static one of 47.0, with the lowest vibration at 124 cm⁻¹. That relaxation, and any run in PBEsol with phonons or Berry phases, count in this record's times, but not in its values.", "The remaining notes are on the crystal's structure and ground state.", "In its magnetic order, a distortion shifts atoms by up to 0.05 Å, which is averaged out in the structure that is given.", "The crystal has moments on Ru, which has no U, and in our tests on such compounds the gap in r²SCAN+U was typically a third of HSE06's.", "The ground state leaves out spin–orbit coupling, which is strong on Ru, and can change or remove the moments, and with them the order and any gap."]}, "run_times": {"this_property": ["r²SCAN+U finite-difference Γ-point phonons with their ground state (20 atoms, 108 k-points, spin-polarised): 3.7 min on 16 vCPUs (AMD EPYC).", "r²SCAN+U single point with Berry-phase polarisation, 17 runs (20 atoms, 7×7×7 k-mesh, spin-polarised): 17 to 94 s each on 16 vCPUs (AMD EPYC), summing to 17 min.", "HSE06 single point (20 atoms, 32 k-points, spin-polarised): 38 s on 16 vCPUs (AMD EPYC).", "HSE06 DFPT permittivity and Born charges with their ground state (20 atoms, 32 k-points, further k-points of its own for the field's response, spin-polarised): 4.0 min on 32 vCPUs (AMD EPYC).", "PBEsol+U single point, 2 runs (20 atoms, spin-polarised): 13 s (32 k-points) and 37 s (196 k-points) on 4 vCPUs (AMD EPYC).", "PBEsol+U relaxation (20 atoms, 32 k-points, spin-polarised, 6 steps): 22 s on 4 vCPUs (AMD EPYC).", "PBEsol+U single point with band energies, 2 runs (20 atoms, 196 k-points, spin-polarised): 22 s (bands at 47 k-points) and 25 s (bands at 39 k-points) on 16 vCPUs (AMD EPYC).", "PBEsol+U DFPT Γ-point phonons, permittivity and Born charges with their ground state (20 atoms, 108 k-points, further k-points of its own for the field's response, spin-polarised): 2.3 min on 16 vCPUs (AMD EPYC).", "Together these used 8.6 vCPU-hours."]}}